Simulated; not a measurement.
{"formula": "MnTe2", "space_group": "Pa-3", "property": "relaxed structure and ground state", "method": {"name": "MS2", "program": "VASP 6.6.1", "in_general": "The crystal is relaxed with density functional theory in VASP, a plane-wave PAW code, using MS2, a meta-GGA functional, with spin. DFT starts from a learned potential's guess (PET-MAD or PET-OMat) where that lies near the starting structure, and from the starting structure too where the guess goes far. A few collinear magnetic orders are tried wherever a moment survives, and the relaxation keeps the starting symmetry unless such an order lowers it. All this is at 0 K, for perfectly ordered crystals, without zero-point energy, spin–orbit coupling, a Hubbard U or long-range dispersion forces. VASP gives the energies, forces and stresses, and our own optimiser moves the atoms and the cell, with the stress corrected for the finite cutoff. In our tests, runs on one structure settled in states up to 0.17 eV per atom apart, and volumes were up to 8% too small.", "caveats": ["The ground state's runs didn't search the filling of the open d or f shell, so a state of lower energy, perhaps with a gap, may have been missed.", "In our tests on magnetic metals, MS2's runs in VASP on one structure settled in states up to 0.17 eV per atom apart."]}, "values": {"volume_Å3_per_atom": 26.22, "density_g_per_cm3": 6.55, "formation_energy_eV_per_atom": -0.264, "band_gap_eV": 0.0, "magnetic_order": "antiferromagnetic", "net_spin_moment_μB_per_formula_unit": 0.0, "largest_atomic_spin_moment_μB": 4.2}, "structure": {"cell": {"a": 6.801}, "sites": [["Mn", "4a", 0, 0, 0], ["Te", "8c", 0.3813, 0.3813, 0.3813]], "relaxed_in": "MS2", "starting_structure": "a measured one from the Crystallography Open Database", "before_relaxation": {"space_group": "Pa-3", "cell": {"a": 6.943}, "sites": [["Mn", "4a", 0, 0, 0], ["Te", "8c", 0.386, 0.386, 0.386]]}}, "measured": ["Measured at an unlisted temperature: a = 6.943 Å (Elliott, Journal of the American Chemical Society, 1937; COD 1011352). Cells that old were often given in kX units, and so may be 0.2% too short. The relaxed volume is 6.0% smaller. In the measured cell, the relaxed fractional coordinates put every atom within 0.06 Å of its measured place."], "notes_on_the_results": {"notes": ["Relaxed MnTe₂: space group Pa-3, 12 atoms in the primitive cell, 26.22 Å³ per atom, 6.55 g/cm³", "Neighbours: Mn has 6 Te at 2.83 Å [MnTe₆ octahedron, angles 85 to 95°]. Te has 1 Te at 2.80 Å and 3 Mn at 2.83 Å.", "DFT ends in this structure from the starting structure. From a learned potential's guess it ends instead in another form, with space group Pa-3 and 21.60 Å³ per atom, which is 39 meV per atom lower. That form is ferromagnetic, with moments of up to 1.00 μB within atomic spheres.", "Written out, that form is {\"group\": \"Pa-3\", \"cell\": {\"a\": 6.376}, \"sites\": [[\"Mn\", \"4a\", 0, 0, 0], [\"Te\", \"8c\", 0.3718, 0.3718, 0.3718]]}", "Neighbours in that form: Mn has 6 Te at 2.64 Å [MnTe₆ octahedron, angles 84 to 96°]. Te has 3 Mn at 2.64 Å and 1 Te at 2.83 Å.", "What follows is of the first structure, and not of that form.", "Formation energy: −0.264 eV per atom, from antiferromagnetic distorted δ-Mn (space group I4/mmm, not its usual form) and trigonal Te (space group P3_121).", "Magnetism: antiferromagnetic, with no net moment. Spins are opposed in 2/3 of the Mn–Mn pairs at 4.81 Å. The spins form alternating (100) layers, 3.4 Å apart. The moments within atomic spheres, whose radii are about 0.4 of each atom's shortest bond and so grow with it, are Mn ±4.20 μB.", "This is the lowest state found from seven collinear starts. On the structure relaxed from parallel spins, rougher runs with fewer k-points give the states these energies in meV per Mn, by the share of Mn–Mn pairs that are opposed: 2/3 at 4.87 Å and 1/3 at 6.88 Å, −124; this order (2/3 at 4.87 Å and none at 6.88 Å), −121; half at 4.87 Å and 2/3 at 6.88 Å, −95; half at 4.87 Å and all at 6.88 Å, −94; parallel, 0. With each relaxed and with the full k-points, this state lies 135 meV per Mn below parallel spins. The order that is lowest in the list ends 0.9 meV per Mn above this one. The list leaves out further states, from −91 up.", "This order strains the crystal by up to 0.2%, which is averaged out in the structure above.", "Band gap (MS2): none, as the valence and conduction bands overlap, by at least 0.35 eV. The density of states at the Fermi level, averaged over about 0.1 eV, is 0.15 per eV per atom."]}, "run_times": {"this_calculation": ["VASP, MS2 single point, 11 runs (12 atoms, light settings): from 4.8 min to 65 min (both of those: 3×3×3 k-mesh, spin-polarised) on 4 vCPUs, summing to 2.3 h.", "VASP, MS2 single point, 23 runs (spin-polarised): from 4.7 min (12 atoms, 5×5×5 k-mesh, light settings) to 5.2 h (24 atoms, 4×4×4 k-mesh, light settings) on 16 vCPUs, summing to 20 h.", "The learned potential PET-OMat, finite-difference Hessian to precondition DFT's relaxation, 8 runs: from 7 s (12 atoms) to 10 s (24 atoms) on 4 vCPUs, summing to 68 s.", "VASP, MS2 relaxation, 4 runs (12 atoms, spin-polarised): from 17 min (3×3×3 k-mesh, 5 steps) to 28 min (54 k-points, 4 steps) on 16 vCPUs, summing to 81 min.", "VASP, MS2 relaxation, 4 runs (spin-polarised): from 24 min (12 atoms, 5×5×5 k-mesh, 5 steps) to 92 min (24 atoms, 48 k-points, 8 steps) on 32 vCPUs, summing to 3.1 h.", "VASP, MS2 single point, unfinished (24 atoms, 64 k-points, spin-polarised, light settings): 6.0 h on 16 vCPUs (AMD EPYC).", "VASP, MS2 single point with band energies (12 atoms, 128 k-points, bands at 180 k-points, spin-polarised): 36 min on 16 vCPUs (Intel Xeon).", "Together these used 560 vCPU-hours."]}}